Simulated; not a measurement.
{"formula": "TiCo6Ge6", "space_group": "P6/mmm", "property": "a calculation that gave no result", "of": {"calculation": "magnetocrystalline anisotropy", "settings": {"functional": "r2SCAN", "self-consistent": false}}, "method": {"name": "magnetocrystalline anisotropy, for the crystal as relaxed in r²SCAN", "program": "dft"}, "notes": ["The remaining notes are on the crystal's structure and ground state.", "r²SCAN puts the magnetic metals Cr, Fe and Co too low in energy beside many of their compounds, so one that has been made can seem unstable, most of all where that element is among its competing phases.", "r²SCAN can give a metal moments that are too large, or that the real one lacks, and can choose the wrong order."], "caution": "The crystal's structure or ground state is in some doubt; see the notes after the results.", "structure": {"cell": {"a": 4.973, "c": 7.639}, "sites": [["Ti", "1a", 0, 0, 0], ["Co", "6i", 0.5, 0, 0.2489], ["Ge", "2c", "1/3", "2/3", 0], ["Ge", "2d", "1/3", "2/3", 0.5], ["Ge", "2e", 0, 0, 0.335]], "relaxed_in": "r²SCAN", "starting_structure": "a calculated one from the Materials Project"}, "ground_state": {"method": "r²SCAN", "program": "dft", "energy_above_hull_meV_per_atom": 76, "magnetic_order": "antiferromagnetic", "kind_of_order_is_decided_in_this_method": false}, "notes_on_the_results": {"notes": ["The anisotropy is not settled, since the spins' response to spin–orbit coupling could not be solved.", "The remaining notes are on the crystal's structure and ground state.", "The magnetic order is undecided, since the lowest states are too close to rank with confidence."]}, "run_times": {"this_calculation": ["r²SCAN single point with force-theorem magnetic anisotropy, stopped by an error (26 atoms, 192 k-points, spin-polarised): 58 s on 16 vCPUs (AMD EPYC)."]}}